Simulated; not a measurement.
{"formula": "Ca2Ti6O11N2", "space_group": "Cm", "property": "spin–orbit splittings at the band edges", "method": {"name": "r²SCAN with spin–orbit coupling", "program": "dft", "known_error": "In our tests on 11 semiconductors with no atom heavier than tellurium, r²SCAN's split-off energies were typically 5% under the measured ones (in Carrier and Wei, arXiv:cond-mat/0403409), while its gaps are usually too narrow, and its spin splittings have had only one test against measurement (Sakano et al., arXiv:1205.3005)."}, "notes": ["The bands, and so the gap, were made self-consistent with spin–orbit coupling, with no atom moved.", "Coordinates of k are in the reciprocal axes of the conventional cell.", "The remaining notes are on the crystal's structure and ground state.", "The gap in r²SCAN is typically 20 to 30% too narrow, by our tests."], "caution": "The crystal's structure or ground state is in some doubt; see the notes after the results.", "values": {"r²SCAN_gap_without_the_coupling_eV": 2.07, "r²SCAN_gap_with_the_coupling_eV": 2.07, "valence_top_at": "near k = (0.02, 0.16, −0.5)", "conduction_bottom_at": "Γ", "valence_spin_splitting_meV": 5, "conduction_spin_splitting_meV": 0, "conduction_spin_splitting_coefficient_α_eV_Å": "under 0.05"}, "structure": {"cell": {"a": 14.661, "b": 3.775, "c": 9.388, "beta": 100.9}, "sites": [["Ca", "2a", 0, 0, 0], ["Ca", "2a", 0.0892, 0, 0.5492], ["Ti", "2a", 0.3126, 0, 0.0706], ["Ti", "2a", 0.3659, 0, 0.4014], ["Ti", "2a", 0.4115, 0, 0.7241], ["Ti", "2a", 0.66, 0, 0.8961], ["Ti", "2a", 0.6923, 0, 0.2547], ["Ti", "2a", 0.7743, 0, 0.5946], ["O", "2a", 0.1782, 0, 0.9318], ["O", "2a", 0.232, 0, 0.2485], ["O", "2a", 0.3848, 0, 0.939], ["O", "2a", 0.4098, 0, 0.2272], ["O", "2a", 0.4727, 0, 0.5437], ["O", "2a", 0.5361, 0, 0.8368], ["O", "2a", 0.5957, 0, 0.1082], ["O", "2a", 0.6475, 0, 0.4215], ["O", "2a", 0.6784, 0, 0.7071], ["O", "2a", 0.7762, 0, 0.0663], ["O", "2a", 0.8329, 0, 0.3979], ["N", "2a", 0.2917, 0, 0.5701], ["N", "2a", 0.8865, 0, 0.7345]], "relaxed_in": "r²SCAN", "starting_structure": "a calculated one from the Alexandria database"}, "ground_state": {"method": "r²SCAN", "program": "dft", "energy_above_hull_meV_per_atom": 69, "magnetic_order": "none"}, "notes_on_the_results": {"notes": ["Without the coupling, neither edge is a threefold level that lies clear of the other bands, so no split-off energy is given.", "Spins at the valence edge: the band's two branches lie 5.5 meV apart. The edge is a valley away from the k-points at which time reversal makes them meet, so it has no linear coefficient. Of such points the band comes nearest to the edge at the zone-boundary point k = (1, 0, −0.5), 339 meV lower, near which its branches part by 2αk, with α of 0.13 eV Å along [0 1 0] and next to nothing across it.", "Spins at the conduction edge: the band's two branches lie within 1 meV of each other. Near Γ they have no splitting that is linear in k, or one with a coefficient under 0.05 eV Å. The fit gives about 0.006, which is too small to be resolved here.", "The remaining notes are on the crystal's structure and ground state.", "Learned potentials relaxed some other structures of this formula and put them higher, and DFT didn't calculate them, so one may still be lower."]}, "run_times": {"this_property": ["r²SCAN+SOC single point with band energies (21 atoms, 48 k-points, with a search for the band edges over many further k-points): 81 s on 16 vCPUs (AMD EPYC)."]}}